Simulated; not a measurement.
{"formula": "LiEuO2", "space_group": "Pnma", "property": "lattice thermal conductivity", "of": {"temperature_K": 300}, "method": {"name": "the phonons' Boltzmann equation with three-phonon, four-phonon and isotope scattering but none by spins, and wave-like tunnelling between branches, on forces from r²SCAN", "program": "The DFT code, phono3py 4.13 and FourPhonon 1.3, with our own scripts for the force constants", "known_error": "In our test of r²SCAN near 300 K on 7 crystals with such strongly damped phonons, it was typically a factor of 1.4 from the measured value, and mostly too low. None of those was a metal or a magnet, or held hydrogen."}, "notes": ["The crystal is taken as perfectly ordered, and any mixing of its elements on one kind of site, as in a solid solution, would usually lower the conductivity, and greatly if their masses differ widely.", "The conductivity is a mean over directions, for the perfect lattice as it is at 0 K, whether or not that survives to this temperature.", "The force constants were fitted to the forces in 86 randomly displaced supercells, without the long-range forces of Born charges, for which the crystal's gap in r²SCAN is too narrow.", "The forces are those of the ferromagnetic state that was calculated, at 0 K. Heat that the spins carry is left out, and so is their scattering of phonons. That scattering would lower the lattice's part, above all where the spins are disordered. In our test at 300 K, MnF₂, MnO and MnTe, and NiO and Fe₂O₃ with a U, came out at 0.7 to 1.4 times their measured conductivities, but Cr₂O₃ at 3.4 times.", "The strongest bonds set the cubic forces' share, which says little of a loosely held atom.", "The carriers' medians are weighted by the heat that each mode carries, and that of the free path needn't be the product of the other two. These medians follow whichever modes still carry the heat, so more scattering can raise them.", "Branches are counted from the lowest at each wavevector.", "The phonons' mesh has 585 wavevectors, and a listed mode's share of the heat is that of all its equivalent wavevectors together. The modes nearest Γ also stand for the longer waves that the mesh misses, so their shares, and those of the lowest frequencies, depend on the mesh.", "Tunnelling between branches is in the conductivity, and is left out of the shares of the heat and of the medians.", "The heat capacity and the diffusivity too are the vibrations' alone.", "Wavevectors q are in the reciprocal axes of the conventional cell.", "The remaining notes are on the crystal's structure and ground state.", "A real form can lie above another if it is made at high pressure or temperature. DFT can also misrank two forms, as r²SCAN puts rutile above anatase, and hcp Co above bcc.", "r²SCAN puts Eu's filled 4f levels too high, which narrows the gap of a compound of divalent Eu or closes it, and its volume can be 5% too small. It also binds trivalent Eu too weakly, by about 0.6 eV for each Eu atom beyond its usual error, in our test against measurement.", "Beside the open 4f shell of trivalent Ce, Eu or Yb, the gap in r²SCAN usually opens at the 4f levels, and was 4 to 8 times too narrow in our tests on five oxides.", "r²SCAN can choose the wrong magnetic order, or give one to a crystal that really has none."], "caution": "Some of these results are doubtful; see the notes after them.", "structure": {"cell": {"a": 11.36, "b": 3.462, "c": 5.342}, "sites": [["Li", "4c", 0.0643, 0.25, 0.097], ["Eu", "4c", 0.3598, 0.25, 0.0466], ["O", "4c", 0.0289, 0.25, 0.7479], ["O", "4c", 0.1996, 0.25, 0.3045]], "relaxed_in": "r²SCAN", "starting_structure": "a calculated one from the Materials Project"}, "values": {"conductivity_W_per_m_K": 3.3, "conductivity_by_axis_W_per_m_K": {"a": 3.3, "b": 3.6, "c": 2.9}, "isotopically_pure_conductivity_W_per_m_K": 3.3, "conductivity_in_100_nm_grains_W_per_m_K": 2.4, "conductivity_by_axis_within_one_100_nm_grain_W_per_m_K": {"a": 2.1, "b": 3.1, "c": 1.9}, "frequency_below_which_heat_is_carried_in_100_nm_grains_cm-1": {"50%": 69, "90%": 179}, "percent_of_heat_by_the_lowest_three_branches_in_100_nm_grains": 48, "lattice_thermal_diffusivity_mm2_per_s": 1.3, "isochoric_heat_capacity_MJ_per_m3_K": 2.59, "heat_carriers": {"median_free_path_nm": 31, "median_speed_km_per_s": 2.6, "median_lifetime_ps": 8.8, "percent_of_heat_capacity_that_carries_half_the_heat": 0.53}, "frequency_below_which_heat_is_carried_cm-1": {"50%": 50, "90%": 151}, "percent_of_heat_by_frequency_cm-1": {"0 to 50": 49, "50 to 100": 29, "100 to 150": 11, "150 to 200": 4, "200 to 250": 1, "250 to 300": 1, "over 300": 5}, "percent_of_heat_by_branch": {"1": 20, "2": 19, "3": 21, "4": 7, "5": 8, "6": 2, "7 to 48": 22}, "modes_that_carry_the_most_heat": [{"branch": 3, "at": "q = (1/5, 0, 0)", "equivalent_wavevectors": 2, "frequency_cm-1": 30, "speed_km_per_s": 5.1, "lifetime_ps": 64, "percent_of_heat": 5.8}, {"branch": 3, "at": "q = (0, 0, 1/9)", "equivalent_wavevectors": 2, "frequency_cm-1": 34, "speed_km_per_s": 4.8, "lifetime_ps": 38, "percent_of_heat": 3.9}, {"branch": 1, "at": "q = (1/5, 0, 1/9)", "equivalent_wavevectors": 4, "frequency_cm-1": 21, "speed_km_per_s": 2.5, "lifetime_ps": 74, "percent_of_heat": 3.4}, {"branch": 3, "at": "q = (1/5, 0, 1/9)", "equivalent_wavevectors": 4, "frequency_cm-1": 48, "speed_km_per_s": 5.1, "lifetime_ps": 16, "percent_of_heat": 3.0}, {"branch": 2, "at": "q = (0, 0, 1/9)", "equivalent_wavevectors": 2, "frequency_cm-1": 22, "speed_km_per_s": 3.1, "lifetime_ps": 62, "percent_of_heat": 2.7}, {"branch": 1, "at": "q = (1/5, 0, 0)", "equivalent_wavevectors": 2, "frequency_cm-1": 15, "speed_km_per_s": 2.5, "lifetime_ps": 120, "percent_of_heat": 2.7}, {"branch": 2, "at": "q = (1/5, 1/13, 1/9)", "equivalent_wavevectors": 8, "frequency_cm-1": 37, "speed_km_per_s": 3.0, "lifetime_ps": 16, "percent_of_heat": 1.9}, {"branch": 2, "at": "q = (1/5, 0, 0)", "equivalent_wavevectors": 2, "frequency_cm-1": 17, "speed_km_per_s": 2.9, "lifetime_ps": 61, "percent_of_heat": 1.8}], "heat_capacity_weighted_anharmonic_linewidth_percent_of_frequency": 7.2, "cubic_forces_at_classical_thermal_displacements_percent_of_harmonic": 19, "four_phonon_percent_of_heat_carrying_phonons_scattering": 14, "tunnelling_percent_of_conductivity": 12}, "ground_state": {"method": "r²SCAN", "program": "dft", "energy_above_hull_meV_per_atom": 15, "magnetic_order": "ferromagnetic"}, "notes_on_the_results": {"notes": ["The conductivity would be 15% higher without four-phonon scattering, and unchanged in the relaxation-time approximation.", "Our own correction for the longest sound waves, which phono3py's mesh samples poorly, gives 13% of the conductivity.", "The grains' walls are taken to scatter every phonon. The conductivity in grains includes 0.38 W/(m K) of tunnelling, which was calculated again with the walls' scattering added to the modes' widths. The values by axis within one grain include tunnelling.", "Tunnelling isn't calculated again for the mean values without four-phonon scattering and with one isotope of each element, but is held at 0.38 W/(m K).", "By the fitted force constants, the lowest optical mode at Γ is 56 cm⁻¹, moving the atoms mostly along b, with 81% of its kinetic energy on Eu and 13% on O; and the lowest mode of the waves that double the cell, at q = (1/2, 0, 0), is 36 cm⁻¹, moving the atoms mostly along b, with 81% of its kinetic energy on Eu and 15% on O. Under 40 cm⁻¹ the fit can be off by tens of cm⁻¹, and can hide a weak instability. A mode can be low because its atoms are heavy, so these shares needn't show which atom is held most loosely.", "At 300 K its phonons are strongly damped. Heat then also shifts their frequencies, which is left out, and can change the value by a third or more.", "A separate calculation of its harmonic spectrum, by frozen waves, found no imaginary mode at its own wavevectors.", "The remaining notes are on the crystal's structure and ground state.", "Another structure of this formula, one built by analogy in space group P2_1/c, lies 8 meV per atom below the crystal.", "Its Eu has a moment of about 6 μB, which marks it as trivalent, or nearly so. The real trivalent ion has no moment in its ground state, since its orbital moment, which is left out here, cancels its spin. r²SCAN also puts its one empty majority-spin 4f level at or just above the Fermi level, which closes any real gap or makes it far too narrow."]}, "run_times": {"this_property": ["Drawing of randomly displaced supercells: 2 s on 4 vCPUs (AMD EPYC).", "r²SCAN single point, 90 runs (spin-polarised): from 74 s (48 atoms, 24 k-points) to 16 min (80 atoms, 16 k-points) on 16 vCPUs (Intel Xeon), summing to 6.7 h.", "phono3py and FourPhonon, phonon Boltzmann transport with three-phonon scattering and randomly sampled four-phonon processes, after a fit of force constants to given forces (16 atoms, 585 three-phonon q-points): 5.1 min on 16 vCPUs (AMD EPYC).", "Together these used 109 vCPU-hours."]}}